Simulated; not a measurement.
{"formula": "MoMn3Pt12", "space_group": "P4/mmm", "property": "plasma frequency and Fermi velocity", "method": {"name": "r²SCAN", "program": "The DFT code and BoltzTraP2 26.3.1", "known_error": "In our tests on 28 metals, its plasma frequencies missed the measured ones by 13% in the median and were mostly too high, most of all in the magnets Fe and FeSn, at 1.7 and 2.6 times the measured."}, "notes": ["BoltzTraP2 interpolated the bands from 3750 irreducible k-points. The sums over the Fermi surface are at 300 K, without spin–orbit coupling. The plasma frequency is Drude's, unscreened. All electrons are taken to have one mean free path λ, which isn't calculated. Correlations that make electrons heavier are left out.", "These are the figures of the magnetic order that is given, and can change much with that order.", "The remaining notes are on the crystal's structure and ground state.", "r²SCAN can give a metal moments that are too large, or that the real one lacks, and can choose the wrong order."], "structure": {"cell": {"a": 3.919, "c": 15.681}, "sites": [["Mo", "1a", 0, 0, 0], ["Mn", "1b", 0, 0, 0.5], ["Mn", "2g", 0, 0, 0.2539], ["Pt", "1c", 0.5, 0.5, 0], ["Pt", "1d", 0.5, 0.5, 0.5], ["Pt", "2h", 0.5, 0.5, 0.2497], ["Pt", "4i", 0, 0.5, 0.1233], ["Pt", "4i", 0, 0.5, 0.3755]], "relaxed_in": "r²SCAN", "starting_structure": "a calculated one from the Alexandria database"}, "values": {"plasma_frequency_eV": 3.81, "rms_fermi_velocity_1e5_m_per_s": 3.38, "resistivity_times_mean_free_path_1e-16_ohm_m2": 12.9, "lowest_plasma_frequency_eV": 2.89, "highest_plasma_frequency_eV": 4.19, "resistivity_times_mean_free_path_along_best_axis_1e-16_ohm_m2": 10.9, "resistivity_times_mean_free_path_along_worst_axis_1e-16_ohm_m2": 20.2, "spin_polarisation_of_current_percent": 14}, "ground_state": {"method": "r²SCAN", "program": "dft", "energy_above_hull_meV_per_atom": 8, "magnetic_order": "ferromagnetic"}, "notes_on_the_results": {"notes": ["The plasma frequency is 4.19 eV in the ab plane and 2.89 along c, with a root mean square of 3.81.", "The resistivity times λ is 10.9 × 10⁻¹⁶ Ω m² in the ab plane and 20.2 along c, with a harmonic mean of 12.9.", "The mean plasma frequency is 2.87 eV for the majority spin and 2.50 eV for the minority spin, which add in squares. In these sums the two spins have 0.45 and 0.28 states per eV and atom, with root-mean-square velocities of 3.24 and 3.60 × 10⁵ m/s. With one relaxation time, the current's spin polarisation is 14%, in favour of the majority spin."]}, "run_times": {"this_property": ["r²SCAN single point with band energies, 37 runs (16 atoms, 1,152 k-points, spin-polarised): from 46 s (bands at 196 k-points) to 5.9 min (bands at 250 k-points) on 16 vCPUs, summing to 82 min.", "BoltzTraP2, band interpolation and Boltzmann transport, 5 runs (16 atoms): from 5 s (26 bands, 98 irreducible k-points) to 24 s (27 bands, 1,377 irreducible k-points) on 4 vCPUs (AMD EPYC), summing to 52 s.", "BoltzTraP2, band interpolation and Boltzmann transport (16 atoms, 27 bands, 3,750 irreducible k-points): 2.5 min on 32 vCPUs (AMD EPYC).", "Together these used 23 vCPU-hours."]}}